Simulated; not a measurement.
{"formula": "Ba2MgS3", "space_group": "Pnma", "property": "lattice thermal conductivity", "of": {"temperature_K": 600}, "method": {"name": "the phonons' Boltzmann equation with three-phonon, four-phonon and isotope scattering, and wave-like tunnelling between branches, on forces from r²SCAN+rVV10", "program": "The DFT code, phono3py 4.13 and FourPhonon 1.3, with our own scripts for the force constants", "known_error": "In our test of r²SCAN near 300 K on 7 crystals with such strongly damped phonons, it was typically a factor of 1.4 from the measured value, and mostly too low."}, "notes": ["The crystal is taken as perfectly ordered, and any mixing of its elements on one kind of site, as in a solid solution, would usually lower the conductivity, and greatly if their masses differ widely.", "The conductivity is a mean over directions, for the perfect lattice as it is at 0 K, whether or not that survives to this temperature.", "The force constants were fitted to the forces in 58 randomly displaced supercells, with Born charges found by perturbation theory with r²SCAN.", "The strongest bonds set the cubic forces' share, which says little of a loosely held atom.", "The carriers' medians are weighted by the heat that each mode carries, and that of the free path needn't be the product of the other two. These medians follow whichever modes still carry the heat, so more scattering can raise them.", "Branches are counted from the lowest at each wavevector.", "The phonons' mesh has 273 wavevectors, and a listed mode's share of the heat is that of all its equivalent wavevectors together. The modes nearest Γ also stand for the longer waves that the mesh misses, so their shares, and those of the lowest frequencies, depend on the mesh.", "Tunnelling between branches is in the conductivity, and is left out of the shares of the heat and of the medians.", "An element's sites are numbered in the order in which the structure lists them.", "Wavevectors q are in the reciprocal axes of the conventional cell.", "The remaining notes are on the crystal's structure and ground state.", "The gap in r²SCAN+rVV10 is typically 20 to 30% too narrow, by our tests."], "caution": "Some of these results are doubtful; see the notes after them.", "values": {"conductivity_W_per_m_K": 1.3, "conductivity_by_axis_W_per_m_K": {"a": 1.1, "b": 1.7, "c": 0.94}, "isotopically_pure_conductivity_W_per_m_K": 1.3, "conductivity_in_100_nm_grains_W_per_m_K": 1.0, "conductivity_by_axis_within_one_100_nm_grain_W_per_m_K": {"a": 0.91, "b": 1.4, "c": 0.73}, "frequency_below_which_heat_is_carried_in_100_nm_grains_cm-1": {"50%": 46, "90%": 158}, "percent_of_heat_by_the_lowest_three_branches_in_100_nm_grains": 49, "lattice_thermal_diffusivity_mm2_per_s": 0.84, "isochoric_heat_capacity_MJ_per_m3_K": 1.49, "heat_carriers": {"median_free_path_nm": 19, "median_speed_km_per_s": 2.3, "median_lifetime_ps": 7.7, "percent_of_heat_capacity_that_carries_half_the_heat": 0.77}, "frequency_below_which_heat_is_carried_cm-1": {"50%": 40, "90%": 141}, "percent_of_heat_by_frequency_cm-1": {"0 to 25": 22, "25 to 50": 41, "50 to 75": 18, "75 to 100": 6, "100 to 125": 3, "125 to 150": 2, "150 to 175": 2, "175 to 200": 1, "200 to 225": 1, "over 225": 5}, "percent_of_heat_by_branch": {"1": 23, "2": 16, "3": 16, "4": 5, "5": 13, "6": 3, "7 to 72": 24}, "modes_that_carry_the_most_heat": [{"branch": 5, "at": "q = (1/7, 0, 1/3)", "equivalent_wavevectors": 4, "frequency_cm-1": 37, "speed_km_per_s": 4.0, "lifetime_ps": 14, "percent_of_heat": 3.4}, {"branch": 5, "at": "q = (1/7, 1/13, 1/3)", "equivalent_wavevectors": 8, "frequency_cm-1": 46, "speed_km_per_s": 4.0, "lifetime_ps": 7.7, "percent_of_heat": 3.2}, {"branch": 3, "at": "q = (1/7, 0, 0)", "equivalent_wavevectors": 2, "frequency_cm-1": 23, "speed_km_per_s": 4.2, "lifetime_ps": 25, "percent_of_heat": 3.1}, {"branch": 3, "at": "q = (0, 1/13, 0)", "equivalent_wavevectors": 2, "frequency_cm-1": 27, "speed_km_per_s": 4.5, "lifetime_ps": 18, "percent_of_heat": 3.0}, {"branch": 3, "at": "q = (0, 0, 1/3)", "equivalent_wavevectors": 2, "frequency_cm-1": 28, "speed_km_per_s": 4.1, "lifetime_ps": 14, "percent_of_heat": 2.4}, {"branch": 1, "at": "q = (0, 0, 1/3)", "equivalent_wavevectors": 2, "frequency_cm-1": 17, "speed_km_per_s": 2.5, "lifetime_ps": 40, "percent_of_heat": 2.3}, {"branch": 5, "at": "q = (0, 1/13, 1/3)", "equivalent_wavevectors": 4, "frequency_cm-1": 39, "speed_km_per_s": 4.2, "lifetime_ps": 8.5, "percent_of_heat": 2.2}, {"branch": 1, "at": "q = (1/7, 1/13, 0)", "equivalent_wavevectors": 4, "frequency_cm-1": 18, "speed_km_per_s": 2.3, "lifetime_ps": 32, "percent_of_heat": 2.2}], "heat_capacity_weighted_anharmonic_linewidth_percent_of_frequency": 4.0, "cubic_forces_at_classical_thermal_displacements_percent_of_harmonic": 27, "four_phonon_percent_of_heat_carrying_phonons_scattering": 9, "tunnelling_percent_of_conductivity": 15}, "structure": {"cell": {"a": 8.872, "b": 4.317, "c": 17.153}, "sites": [["Ba", "4c", 0.0823, 0.25, 0.2136], ["Ba", "4c", 0.2335, 0.25, 0.9547], ["Mg", "4c", 0.1233, 0.25, 0.6306], ["S", "4c", 0.0043, 0.25, 0.4011], ["S", "4c", 0.1785, 0.25, 0.7705], ["S", "4c", 0.3722, 0.25, 0.5722]], "relaxed_in": "r²SCAN+rVV10", "starting_structure": "a calculated one from the Open Quantum Materials Database"}, "ground_state": {"method": "r²SCAN+rVV10", "program": "dft", "energy_above_hull_meV_per_atom": 0, "magnetic_order": "none"}, "notes_on_the_results": {"notes": ["The conductivity would be 10% higher without four-phonon scattering, and unchanged in the relaxation-time approximation.", "Our own correction for the longest sound waves, which phono3py's mesh samples poorly, gives 13% of the conductivity.", "The grains' walls are taken to scatter every phonon. The conductivity in grains includes 0.19 W/(m K) of tunnelling, which was calculated again with the walls' scattering added to the modes' widths. The values by axis within one grain include tunnelling.", "Tunnelling isn't calculated again for the mean values without four-phonon scattering and with one isotope of each element, but is held at 0.19 W/(m K).", "By the fitted force constants, the lowest optical mode at Γ is 39 cm⁻¹, moving the atoms mostly along a, with 78% of its kinetic energy on Ba (60% on Ba1 and 18% on Ba2) and 18% on S (13% on S2); and the lowest mode of the waves that double the cell, at q = (0, 0, 1/2), is 24 cm⁻¹, moving the atoms mostly along a, with 72% of its kinetic energy on Ba (39% on Ba1 and 33% on Ba2) and 22% on S. Under 40 cm⁻¹ the fit can be off by tens of cm⁻¹, and can hide a weak instability. A mode can be low because its atoms are heavy, so these shares needn't show which atom is held most loosely.", "At 600 K its phonons are strongly damped. Heat then also shifts their frequencies, which is left out, and can change the value by a third or more.", "A separate calculation of its harmonic spectrum, by frozen waves, found no imaginary mode at its own wavevectors.", "The remaining notes are on the crystal's structure and ground state.", "An estimate puts this formula's other structure higher. It rests on a stored DFT result in the DFT code's r²SCAN, shifted by a fit to the scale of the DFT code's r²SCAN+rVV10. Only the shift depends on a structure that a learned potential relaxed."]}, "run_times": {"this_property": ["Drawing of randomly displaced supercells: 2 s on 4 vCPUs (AMD EPYC).", "r²SCAN+rVV10 single point, 62 runs: from 12 s (96 atoms, 2 k-points) to 86 s (120 atoms, 12 k-points) on 16 vCPUs, summing to 23 min.", "r²SCAN DFPT permittivity and Born charges with their ground state (24 atoms, 30 k-points, further k-points of its own for the field's response): 38 s on 16 vCPUs (AMD EPYC).", "phono3py and FourPhonon, phonon Boltzmann transport with three-phonon scattering and randomly sampled four-phonon processes, after a fit of force constants to given forces (24 atoms, 273 three-phonon q-points): 5.8 min on 16 vCPUs (AMD EPYC).", "Together these used 7.8 vCPU-hours."]}}